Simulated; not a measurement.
{"formula": "RhIr3Al4", "space_group": "I4/mmm", "property": "Bader charges", "method": {"name": "r²SCAN, with Bader's analysis of the density", "program": "our DFT code", "known_error": "In our tests on over 100 crystals, our DFT code's and VASP's mean charges of an element differed by 0.01 e in the median, and by about 0.3 e at most, in perchlorates, where our DFT code's match a calculation with all the electrons."}, "notes": ["Sites are numbered by element in the order of the structure's list, and are given only where an element's atoms differ by 0.05 e or more.", "A Bader charge is not an oxidation state: in a salt it's usually smaller, and in an alloy it also counts how the atoms share the space.", "Our own script averages the atoms' charges, and gives any maximum of the density on a bond between two like atoms of a non-metal or metalloid to those atoms.", "Electrons between the atoms, as in an electride, count as an atom's unless the density has a maximum there.", "The values leave out spin–orbit coupling."], "values": {"mean_charges_e": {"Rh": -1.7, "Ir": -2.44, "Al": 2.25}, "charges_of_unlike_sites_e": {"Ir1": -2.64, "Ir2": -2.34}, "mean_basin_volumes_Å3": {"Rh": 19.8, "Ir": 23.3, "Al": 4.3}}, "structure": {"cell": {"a": 4.23, "c": 11.949}, "sites": [["Rh", "2a", 0, 0, 0], ["Ir", "2b", 0, 0, 0.5], ["Ir", "4e", 0, 0, 0.2501], ["Al", "8g", 0, 0.5, 0.1242]], "relaxed_in": "r²SCAN", "starting_structure": "a calculated one from the Alexandria database"}, "ground_state": {"method": "r²SCAN", "program": "our DFT code", "energy_above_hull_meV_per_atom": 2, "magnetic_order": "none"}, "run_times": {"this_property": ["Our DFT code, r²SCAN single point with Bader charges (8 atoms, 864 k-points): 18 s on 4 vCPUs (AMD EPYC)."]}}